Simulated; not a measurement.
{"formula": "Y2Au3Al4Ge", "space_group": "P-4m2", "property": "Bader charges", "method": {"name": "r²SCAN, with Bader's analysis of the density", "program": "our DFT code", "known_error": "In our tests on over 100 crystals, our DFT code's and VASP's mean charges of an element differed by 0.01 e in the median, and by about 0.3 e at most, in perchlorates, where our DFT code's match a calculation with all the electrons."}, "notes": ["Sites are numbered by element in the order of the structure's list, and are given only where an element's atoms differ by 0.05 e or more.", "A Bader charge is not an oxidation state: in a salt it's usually smaller, and in an alloy it also counts how the atoms share the space.", "Our own script averages the atoms' charges, and gives any maximum of the density on a bond between two like atoms of a non-metal or metalloid to those atoms.", "Electrons between the atoms, as in an electride, count as an atom's unless the density has a maximum there.", "The values leave out spin–orbit coupling."], "values": {"mean_charges_e": {"Y": 1.74, "Au": -2.94, "Al": 1.67, "Ge": -1.34}, "charges_of_unlike_sites_e": {"Au1": -2.15, "Au2": -3.34, "Al1": 1.74, "Al2": 1.72, "Al3": 1.62}, "mean_basin_volumes_Å3": {"Y": 16.6, "Au": 34.0, "Al": 8.4, "Ge": 25.0}}, "structure": {"cell": {"a": 4.282, "c": 10.569}, "sites": [["Y", "2g", 0, 0.5, 0.2492], ["Au", "1a", 0, 0, 0], ["Au", "2g", 0, 0.5, 0.6342], ["Al", "1c", 0.5, 0.5, 0.5], ["Al", "1d", 0, 0, 0.5], ["Al", "2g", 0, 0.5, 0.8636], ["Ge", "1b", 0.5, 0.5, 0]], "relaxed_in": "r²SCAN", "starting_structure": "a calculated one from the Alexandria database"}, "ground_state": {"method": "r²SCAN", "program": "our DFT code", "energy_above_hull_meV_per_atom": 34, "magnetic_order": "none"}, "run_times": {"this_property": ["Our DFT code, r²SCAN single point with Bader charges (10 atoms, 432 k-points): 41 s on 4 vCPUs (AMD EPYC)."]}}